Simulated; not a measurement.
{"step": "CHCHCCH2O* → CCHCCH2O* + H*", "face": "Ru(10-11)", "about": "Part of a network of reactions for the thermal atomic layer deposition of Ru on itself. The slab was cut from the crystal at rev-vdW-DF2's lattice (a = 2.711, c = 4.276 Å), and is 6.5 Å thick, with its lowest 50% of atoms held. In rev-vdW-DF2 its surface energy is 10% above that of the lowest face that was tried, (0001). In rev-vdW-DF2's tests of this slab with Cl, CO and an adatom, a finer k-mesh than the energies' moved an energy of adsorption by up to 0.02 eV (1.0%), a wider cell (where the site was the same) by 0.008 eV (0.4%), and more held layers by 0.09 eV (4.8%), where the percentages are of those energies' mean size.", "method": "Plane-wave PAW DFT in our DFT code. rev-vdW-DF2 made the structures and vibrations, from starts that learned potentials proposed, and r²SCAN+rVV10, optB88-vdW and RPBE are single points on those structures. optB88-vdW is close kin to rev-vdW-DF2, so their agreement shows little, and RPBE has no dispersion, so it binds large fragments too weakly. A star marks what is adsorbed. Each fragment is alone in its cell on a clean face, where a film that grows is crowded and rough. Energies are electronic, with no zero-point energy unless they say so. The slab is Ru56, with its lowest 28 atoms held, in a cell of 0.93 nm² by 22.5 Å, with a dipole correction. Its k-mesh is 2×2 shifted for structures and 3×3 for energies, which are extrapolated from a Gaussian smearing of 0.2 eV. Each energy had a search for lower electronic states. rev-vdW-DF2's also tested for a magnet, and the other methods have spin only where it found one. Wavenumbers are with the slab held still, so by the reduced mass the stretch of a bond to one of its atoms is too low, by up to about half where that atom is much the lighter. Reactants and products are each at their lowest found, and apart, from runs that aren't among those timed here. Atoms count as bonded within 1.22 times the sum of their covalent radii plus 0.1 Å, and hollows of different stacking aren't told apart.", "search": "The learned potential PET-MAD began 18 scans and 40 guesses with the bonds half made, and refined the lowest, which it also tried at 24 other places. Another learned potential climbed from 32 copies of the lowest tops. DFT tried 2 of the lowest paths, and a lower one may exist. Moves between sites and conformers are taken to be faster than the step. One calculator jumped between all these structures, which is the likely cause of any warning on its trajectory's energy.", "known_errors": ["Against 15 barriers of small molecules on Ru, Rh, Ir and NiAl, derived from measurements (three are those of functionals that match molecular beams, one of them RPBE), the mean absolute error was 0.41 eV (46% of the mean size) in rev-vdW-DF2, 0.50 (55%) in r²SCAN+rVV10, 0.35 (39%) in optB88-vdW and 0.16 (18%) in RPBE. On average rev-vdW-DF2 put the 7 from the gas 0.56 eV (77%) too low, the 5 splittings on the surface 0.29 eV (31%) too low and the 3 recombinations 0.28 eV (22%) too high. In rev-vdW-DF2, 29 differences between them of over 0.2 eV (0.87 on average) were 58% off, and 86% had the right sign. So rev-vdW-DF2 missed our pass mark (0.2 eV and 25%, with differences under 50% off and 85% right in sign). RPBE met it. Trends between faces are barely tested. No measured case had a halogen, a precursor or a large ligand, or was on Mo or a silicide.", "A random 162 steps were searched again on PET-MAD alone, about three times as hard and from another seed. In rev-vdW-DF2 its top was over 0.1 eV lower (about 14% of a typical barrier) in 24, and that much higher in 11. Only 10 of the lower ones were converged saddles that lead to the products, and those were at most 0.5 eV lower.", "As a test of the program alone, VASP made r²SCAN+rVV10 single points on the same structures for 1099 steps of smaller fragments without spin. Its barriers differed from our DFT code's by a mean 0.004 eV (0.6% of their mean size), and by at most 0.03."], "outcome": "The top is a saddle that was converged on DFT's forces, with a negative curvature along its mode. DFT relaxations from its two sides gave the structures before and after it. Those could stop at 0.05 eV/Å, so either may be a shelf and no true minimum.", "top_above_the_reactants_eV": {"rev-vdW-DF2": 0.7, "r²SCAN+rVV10": 0.68, "optB88-vdW": 0.8, "RPBE": 0.76, "range": "0.12 eV, 16% of their mean size (0.12 eV without RPBE)"}, "reaction_energy_eV": {"rev-vdW-DF2": -0.13, "r²SCAN+rVV10": -0.23, "optB88-vdW": 0.01, "RPBE": -0.06, "range": "0.24 eV, 223% of their mean size (0.24 eV without RPBE)", "signs": "too near zero to tell"}, "rates": {"about": "By transition-state theory, at kT/h over the highest in free energy of the top and the two sides, with no tunnelling, diffusion or count of equivalent paths. Where two fragments meet, a constant is per site, and is to be multiplied by both coverages. The adsorbate's atoms vibrate harmonically on a rigid slab, with imaginary modes and those under 50 cm⁻¹ raised to that, which understates the entropy of what is loosely bound.", "°C": [200, 300, 400], "forward": {"rev-vdW-DF2_zero_point_change_to_the_top_eV": -0.13, "rev-vdW-DF2_prefactor_over_the_top_at_300_°C_per_s": "9.6e+12", "log10_rate_constant_per_s": {"rev-vdW-DF2": [6.8, 8.0, 8.8], "r²SCAN+rVV10": [7.1, 8.2, 9.0], "optB88-vdW": [5.8, 7.1, 8.0], "RPBE": [6.2, 7.5, 8.3], "range": [1.3, 1.1, 1.0], "range_without_RPBE": [1.3, 1.1, 1.0]}}, "backward": {"rev-vdW-DF2_zero_point_change_to_the_top_eV": -0.01, "rev-vdW-DF2_prefactor_over_the_top_at_300_°C_per_s": "9.6e+12", "log10_rate_constant_per_s": {"rev-vdW-DF2": [4.2, 5.8, 6.9], "r²SCAN+rVV10": [3.4, 5.1, 6.3], "optB88-vdW": [4.6, 6.1, 7.2], "RPBE": [4.3, 5.8, 6.9], "range": [1.2, 1.0, 0.9], "range_without_RPBE": [1.2, 1.0, 0.9]}}}, "in_rev-vdW-DF2": {"apart": {"CHCHCCH2O*": "C to 2 Ru (×2); C to 1 Ru; O to 2 Ru", "CCHCCH2O*": "C to 4 Ru; C to 1 Ru; C to 2 Ru; O to 2 Ru", "H*": "H to 3 Ru"}, "along_the_path": {"before": {"eV_against_the_top_on_the_structures_mesh": -0.7, "parting_C1–H2_Å": 1.1, "bonded": "C to 2 Ru (×2); C to 1 Ru; O to 2 Ru"}, "top": {"eV_against_the_top_on_the_structures_mesh": 0.0, "parting_C1–H2_Å": 1.59, "bonded": "C to 3 Ru; H to 1 Ru; C to 1 Ru; C to 2 Ru; O to 2 Ru"}, "after": {"eV_against_the_top_on_the_structures_mesh": -0.76, "parting_C1–H2_Å": 3.21, "bonded": "C to 4 Ru; H to 3 Ru; C to 1 Ru; C to 2 Ru; O to 2 Ru"}}, "at_the_top": {"bonds_to_the_slab_Å": {"C1–Ru(s)": [1.95, 2.06, 2.38], "H2–Ru(s)": [1.69], "C3–Ru(s)": [2.24], "C5–Ru(s)": [2.06, 2.21], "O9–Ru(s)": [2.08, 2.09]}, "own_bonds_Å": {"C1–C3": 1.44, "C3–H4": 1.1, "C3–C5": 1.41, "C5–C6": 1.49, "C6–H7": 1.11, "C6–H8": 1.11, "C6–O9": 1.43}, "bader_charge_e": -1.2, "bader_charges_e": {"C1": -0.42, "H2": -0.06, "C3": -0.08, "H4": 0.06, "C5": -0.27, "C6": 0.49, "H7": 0.02, "H8": 0.03, "O9": -0.97}, "work_function_eV": {"clean": 5.2, "with_it": 4.6}, "d_band_centre_of_the_bonded_atoms_when_clean_eV": -1.38, "largest_move_of_a_slab_atom_Å": 0.17, "wavenumbers_cm-1": "802i 173 190 291 322 345 373 377 392 445 515 594 630 795 943 958 1069 1135 1180 1223 1302 1383 1412 1764 2876 2913 3002", "structure_Å": "C1 0.00 0.00 1.12; H2 -1.02 -1.07 1.71; C3 -0.16 1.11 2.01; H4 -0.75 1.04 2.94; C5 0.46 2.29 1.54; C6 0.45 3.56 2.34; H7 -0.36 3.56 3.09; H8 1.42 3.69 2.86; O9 0.27 4.68 1.48; Ru(s) 1.38 -0.82 -0.17; Ru(s) -1.20 1.81 0.15; Ru(s) -1.28 -1.00 0.04; Ru(s) 1.44 1.90 -0.23; Ru(s) 1.40 4.59 -0.27; Ru(s) -1.29 4.59 0.09"}}, "run_times": ["a search for a fragment's poses with the learned potential PET-MAD (65 atoms): 468 s on 16 vCPUs (Intel Xeon).", "a search for a step's saddles with the learned potential PET-MAD (65 atoms): 682 s on 16 vCPUs (AMD EPYC).", "rev-vdW-DF2 search for a saddle and its ends in our DFT code, with the learned potential PET-MAD choosing the steps (65 atoms): 494 s on 16 vCPUs (AMD EPYC).", "rev-vdW-DF2 relaxation of a slab in our DFT code (56 atoms): 27 s on 16 vCPUs (AMD EPYC).", "rev-vdW-DF2 single point on a slab in our DFT code, with a search for lower electronic states, 3 runs (56 to 65 atoms): 19 to 607 s each on 16 vCPUs (AMD EPYC, Intel Xeon).", "r²SCAN+rVV10 single point on a slab in our DFT code, with a search for lower electronic states, 2 runs (56 to 65 atoms): 134 to 165 s each on 16 vCPUs (AMD EPYC).", "optB88-vdW single point on a slab in our DFT code, with a search for lower electronic states, 2 runs (56 to 65 atoms): 45 to 70 s each on 16 vCPUs (AMD EPYC, Intel Xeon).", "RPBE single point on a slab in our DFT code, with a search for lower electronic states, 2 runs (56 to 65 atoms): 46 to 65 s each on 16 vCPUs (Intel Xeon).", "searches for saddles and their ends with a learned potential, and not DFT (65 atoms): 13 s on one shared H100.", "rev-vdW-DF2 force constants of an adsorbate by finite differences in our DFT code, 2 runs (65 atoms): 507 to 546 s each on 16 vCPUs (AMD EPYC, Intel Xeon)."]}